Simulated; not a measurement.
{"material": "amorphous Hf₇₃Zr₂₀La₇ oxide", "family": "amorphous high-κ oxides", "design": {"base": "Hf", "second": "Zr", "second_percent": 20, "third": "La", "third_percent": 7, "fourth": null, "fourth_percent": 0, "nitrogen": 0}, "nominal_atomic_percent": {"Hf": 24.62, "La": 2.36, "O": 66.27, "Zr": 6.75}, "method": "One cell of this glass, which learned potentials quenched from the melt and DFT then relaxed. One cell's values scatter about the glass's. Springs kept the hot anions from pairing. So fast a quench leaves more disorder than a real glass has, and the composition may really crystallise or unmix. VASP then calculated the cells in r²SCAN+rVV10 at one k-point, without spin. A cell counts as relaxed if no force is over 0.15 eV/Å. A learned potential proposes how the ions follow a strain or a field, and directions in which it slides are pinned. That can leave one cell's modulus a fifth too high. The moduli are Voigt's averages, an upper bound. Neighbours are counted within 1.32 times the cation's usual distance to its three nearest anions, and their means are over the cations. The mean bond length averages each kind of bond's median. The formation energy is from the elements' crystals and molecules, whose runs had their own cutoff and k-meshes, with no correction. The electrons' responses are plain r²SCAN's. The spectrum is of independent electrons on a finer mesh, with the empty bands raised by HSE06's shift. Tauc's line is fitted where α is 30,000 to 200,000 per cm, and no gap is given where it ends well below the cells' lowest transitions. The index is at 633 nm, from ε∞ in a finite field, with that spectrum's dispersion.", "check_against_measurements": {"summary": "Against measurements on dense films and bulk glasses of oxides and oxynitrides, this method's mean error, and its root-mean-square error in a change, were: density 1% low and 5% (45 cases); Young's modulus 18% low and 21% (29 cases); index 1% high and 3% (34 cases); dielectric constant κ 3% low and 37% (76 cases); Tauc gap 13% low and 23% (31 cases, and 1 with no value). Over amorphous materials of all sorts, they were 1% high and 2% for 50 bond lengths, and 1% high and 13% for 53 coordination numbers. No formation energy or thermal conductivity was compared.", "properties": {"density": {"bar": "met", "least_change_taken_as_resolved": "12%"}, "Young's modulus": {"bar": "missed, with an error in a change of 21% (23% among films), against a bar of 11% and 64% for predicting no change", "least_change_taken_as_resolved": "26%"}, "refractive index": {"bar": "missed, with an error in a change of 4.1% among films, against a bar of 3.5% and 19% for predicting no change", "least_change_taken_as_resolved": "7%"}, "dielectric constant κ": {"bar": "missed, with an error in a change of 37% (45% among films), against a bar of 15% and 90% for predicting no change", "least_change_taken_as_resolved": "57%"}, "Tauc gap": {"bar": "missed, with an error in a change of 23%, against a bar of 9% and 39% for predicting no change", "least_change_taken_as_resolved": "26%"}, "mean bond length": {"bar": "missed, with an error in a change of 2.7% among films, against a bar of 2% and 22% for predicting no change", "least_change_taken_as_resolved": "4%"}, "mean coordination number": {"bar": "missed, with an error in a change of 13% (15% among films), against a bar of 10% and 69% for predicting no change", "least_change_taken_as_resolved": "17%"}}}, "atoms_in_the_cell": {"Hf": 25, "La": 2, "O": 67, "Zr": 7}, "density_g_per_cm3": 8.459, "youngs_modulus_gpa": 149.706, "mean_coordination": 6.529, "mean_bond_length_angstrom": 2.15, "formation_energy_ev_per_atom": -3.726, "bulk_modulus_gpa": 142.672, "shear_modulus_gpa": 56.488, "failures": [], "structure_from_the_learned_potential": {"cubic_cell_side_angstrom": 10.833, "positions_angstrom": {"Hf": [[1.356, 7.304, 4.799], [4.865, 3.378, 6.203], [9.865, 6.08, 1.99], [1.187, 0.994, 3.193], [4.902, 1.28, 8.447], [0.694, 1.164, 10.484], [7.999, 4.859, 4.447], [5.417, 9.007, 9.764], [8.118, 3.714, 0.9], [0.237, 3.887, 5.003], [4.451, 3.558, 10.531], [6.698, 6.723, 6.714], [3.801, 0.738, 1.101], [6.395, 9.973, 4.27], [9.582, 8.753, 9.824], [7.703, 0.885, 10.362], [0.626, 4.757, 10.348], [7.818, 10.003, 7.419], [9.45, 1.141, 5.419], [3.278, 6.084, 7.809], [2.09, 9.506, 9.145], [6.638, 6.043, 10.084], [10.572, 6.814, 7.515], [8.934, 0.376, 2.308], [8.97, 8.082, 4.677]], "La": [[3.149, 4.36, 2.96], [9.149, 3.484, 7.892]], "O": [[9.702, 1.111, 0.532], [7.589, 0.976, 4.039], [0.144, 2.255, 6.41], [10.786, 4.961, 6.643], [10.078, 5.573, 9.171], [5.956, 8.473, 2.782], [0.706, 0.204, 5.066], [6.999, 8.268, 5.372], [10.066, 4.259, 1.006], [2.122, 8.389, 3.363], [3.601, 7.909, 9.141], [8.459, 1.162, 7.153], [0.852, 6.39, 1.039], [10.624, 7.513, 3.358], [4.777, 9.848, 0.676], [8.072, 5.903, 0.794], [4.151, 10.193, 8.555], [2.562, 8.458, 0.674], [1.751, 2.73, 4.135], [9.91, 4.823, 3.612], [7.478, 8.071, 10.228], [6.057, 2.654, 7.588], [2.786, 10.636, 2.546], [6.024, 10.529, 6.289], [3.386, 4.494, 6.686], [1.789, 6.923, 6.791], [1.667, 1.829, 1.328], [3.551, 2.619, 9.107], [10.776, 10.303, 2.466], [4.405, 9.263, 4.605], [9.629, 8.029, 1.004], [8.973, 10.496, 9.178], [10.062, 1.746, 3.451], [1.559, 5.405, 4.343], [4.622, 5.412, 9.471], [0.384, 2.944, 9.568], [7.769, 10.139, 0.867], [8.882, 10.003, 5.622], [7.247, 3.935, 2.828], [2.852, 4.527, 0.579], [10.626, 7.994, 5.818], [2.618, 0.242, 10.414], [4.603, 7.062, 6.555], [7.287, 5.624, 8.287], [6.283, 4.956, 5.654], [4.452, 2.657, 1.669], [6.297, 4.278, 0.176], [3.685, 1.582, 6.632], [0.426, 9.795, 10.676], [3.746, 6.615, 2.184], [5.334, 7.325, 0.217], [8.917, 8.17, 7.905], [1.999, 5.827, 9.357], [6.188, 8.421, 7.906], [8.878, 3.316, 5.41], [6.53, 10.726, 9.006], [8.158, 6.74, 3.184], [2.441, 9.662, 6.903], [8.263, 9.397, 3.188], [5.323, 0.321, 2.879], [0.503, 8.148, 8.868], [7.499, 1.82, 1.463], [8.2, 2.805, 9.916], [1.048, 0.383, 8.466], [8.572, 6.326, 5.829], [5.473, 1.612, 10.434], [4.84, 3.08, 4.256]], "Zr": [[3.268, 6.594, 0.153], [1.766, 0.837, 6.657], [7.49, 8.138, 1.559], [6.092, 2.143, 3.005], [3.965, 8.724, 2.496], [0.775, 8.622, 1.67], [4.431, 9.142, 6.613]]}}, "structure_relaxed_by_dft": {"cubic_cell_side_angstrom": 10.819, "positions_angstrom": {"Hf": [[1.361, 7.322, 4.797], [4.884, 3.381, 6.198], [9.862, 6.07, 1.988], [1.178, 0.999, 3.174], [4.885, 1.264, 8.429], [0.682, 1.164, 10.459], [7.992, 4.867, 4.436], [5.427, 8.991, 9.748], [8.114, 3.697, 0.905], [0.248, 3.897, 5.013], [4.444, 3.554, 10.513], [6.712, 6.724, 6.71], [3.8, 0.742, 1.083], [6.387, 9.959, 4.263], [9.548, 8.741, 9.819], [7.676, 0.885, 10.346], [0.632, 4.746, 10.344], [7.816, 9.995, 7.404], [9.435, 1.154, 5.413], [3.284, 6.087, 7.807], [2.087, 9.473, 9.172], [6.635, 6.022, 10.075], [10.576, 6.812, 7.518], [8.914, 0.372, 2.3], [8.973, 8.084, 4.669]], "La": [[3.133, 4.357, 2.953], [9.131, 3.488, 7.89]], "O": [[9.677, 1.12, 0.528], [7.562, 0.973, 4.037], [0.145, 2.257, 6.403], [10.769, 4.96, 6.656], [10.063, 5.584, 9.184], [5.95, 8.451, 2.788], [0.712, 0.213, 5.051], [6.998, 8.266, 5.367], [10.062, 4.254, 1.014], [2.124, 8.367, 3.325], [3.618, 7.887, 9.117], [8.452, 1.166, 7.148], [0.864, 6.379, 1.043], [10.615, 7.509, 3.365], [4.765, 9.829, 0.667], [8.066, 5.886, 0.796], [4.133, 10.17, 8.556], [2.537, 8.462, 0.604], [1.741, 2.737, 4.117], [9.909, 4.833, 3.621], [7.479, 8.044, 10.208], [6.052, 2.656, 7.605], [2.767, 10.619, 2.527], [6.012, 10.513, 6.278], [3.403, 4.477, 6.705], [1.787, 6.903, 6.783], [1.65, 1.839, 1.322], [3.522, 2.586, 9.118], [10.752, 10.29, 2.463], [4.394, 9.247, 4.589], [9.621, 8.008, 1.009], [8.947, 10.483, 9.163], [10.034, 1.734, 3.438], [1.567, 5.419, 4.356], [4.618, 5.396, 9.458], [0.359, 2.944, 9.544], [7.768, 10.109, 0.849], [8.871, 9.998, 5.607], [7.251, 3.917, 2.83], [2.833, 4.513, 0.566], [10.615, 7.996, 5.824], [2.599, 0.235, 10.41], [4.609, 7.048, 6.544], [7.288, 5.603, 8.276], [6.289, 4.947, 5.659], [4.442, 2.656, 1.663], [6.292, 4.262, 0.186], [3.696, 1.57, 6.622], [0.399, 9.795, 10.671], [3.741, 6.613, 2.166], [5.339, 7.311, 0.211], [8.898, 8.165, 7.89], [1.987, 5.83, 9.336], [6.181, 8.41, 7.891], [8.877, 3.316, 5.397], [6.511, 10.711, 8.981], [8.152, 6.725, 3.181], [2.442, 9.638, 6.876], [8.242, 9.384, 3.18], [5.305, 0.309, 2.862], [0.501, 8.143, 8.878], [7.479, 1.803, 1.458], [8.184, 2.8, 9.906], [1.05, 0.365, 8.465], [8.572, 6.329, 5.816], [5.463, 1.592, 10.424], [4.83, 3.088, 4.244]], "Zr": [[3.255, 6.589, 0.152], [1.766, 0.831, 6.655], [7.477, 8.109, 1.559], [6.075, 2.141, 2.999], [3.97, 8.739, 2.488], [0.772, 8.619, 1.661], [4.421, 9.129, 6.603]]}}, "run_times": ["melt and quench on the learned potential PET-MAD-S 1.6 (with VASP's single points, to correct its pressure), 6 runs (100 to 101 atoms): 5,887 to 10,262 s each on 4 vCPUs (AMD EPYC).", "r²SCAN+rVV10 relaxation in VASP, 6 runs (100 to 101 atoms): 526 to 3,192 s each on 16 vCPUs (AMD EPYC).", "r²SCAN response to a field in VASP, 4 runs (100 to 101 atoms): 1,497 to 3,892 s each on 16 vCPUs (AMD EPYC, Intel Xeon).", "r²SCAN+rVV10 force constants in VASP, 4 runs (100 to 101 atoms): 859 to 1,327 s each on 16 vCPUs (AMD EPYC, Intel Xeon).", "r²SCAN+rVV10 elastic constants in VASP, 6 runs (100 to 101 atoms): 915 to 2,142 s each on 16 vCPUs (AMD EPYC).", "HSE06 levels in VASP, 4 runs (100 to 101 atoms): 380 to 480 s each on 16 vCPUs (AMD EPYC).", "r²SCAN optical spectrum in VASP, 4 runs (100 to 101 atoms): 796 to 1,378 s each on 16 vCPUs (AMD EPYC, Intel Xeon)."]}